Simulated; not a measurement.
{"formula": "Tl3Mg2NpSe6", "space_group": "C2/m", "property": "relaxed structure and formation energy", "method": {"name": "r²SCAN+rVV10", "program": "dft", "known_error": "On compounds of Pa to Cm in our tests, with or without rVV10, it missed over 50 measured formation enthalpies by 0.07 to 0.08 eV per atom and 147 volumes by 2.2% on average."}, "notes": ["A learned potential took the relaxation's first steps, and DFT finished it. No distortion of lower symmetry was looked for, except any that an order of spins or orbitals brings, so the crystal may be unstable against one.", "The hull is built from a list of measured and predicted phases of these elements, in the same method. Most of those were relaxed by a learned potential and then loosely by DFT, which in a few left the potential's cell as it was.", "In our tests the cohesive energies of Th to Cm missed by up to 1 eV per atom.", "Without spin–orbit coupling, which lowers free atoms of Tl, Pb, Bi and Po, the cohesive energy is too high.", "A label such as Tl1 counts that element's sites, in the structure's order.", "Our list of phases has no other structure of this formula, so none was compared.", "A partly filled 5f shell has several states in r²SCAN, and a calculation can end in one that is up to 0.1 eV per atom above the lowest, with another gap and another ranking of the magnetic orders.", "The moments on neptunium are the spins alone, without the orbital moment, which opposes the spin and is usually as large or larger. The real moments on neptunium, and their order, may be quite different, or they may vanish.", "Neptunium has no stable isotope, so this crystal is radioactive.", "r²SCAN+rVV10 can choose the wrong magnetic order, or give one to a crystal that really has none."], "structure": {"cell": {"a": 6.953, "b": 11.942, "c": 7.978, "beta": 107.17}, "sites": [["Tl", "2a", 0, 0, 0], ["Tl", "4g", 0, 0.3333, 0], ["Mg", "4h", 0, 0.164, 0.5], ["Np", "2d", 0, 0.5, 0.5], ["Se", "4i", 0.2341, 0, 0.7044], ["Se", "8j", 0.2315, 0.3335, 0.6992]], "relaxed_in": "r²SCAN+rVV10", "before_relaxation": {"source": "a calculated one from the Alexandria database", "space_group": "C2/m", "cell": {"a": 6.99, "b": 12.102, "c": 8.08, "beta": 106.69}, "sites": [["Tl", "2a", 0, 0, 0], ["Tl", "4g", 0, 0.3332, 0], ["Mg", "4h", 0, 0.1666, 0.5], ["Np", "2d", 0, 0.5, 0.5], ["Se", "4i", 0.2361, 0, 0.6999], ["Se", "8j", 0.2311, 0.335, 0.6975]]}}, "values": {"formation_energy_eV_per_atom": -1.04, "energy_above_hull_meV_per_atom": 53, "cohesive_energy_eV_per_atom": 3.69, "band_gap_eV": 0.44, "gap_is_direct": false, "least_direct_gap_eV": 0.54, "density_g_per_cm3": 7.2, "volume_Å3_per_atom": 26.37, "magnetic_order": "antiferromagnetic", "kind_of_order_is_decided_in_this_method": true, "net_moment_μB_per_formula_unit": 0.0, "dimensions_of_bonding": 3, "is_polar": false, "nearest_neighbours_Å": {"Mg–Se": 2.75, "Np–Se": 2.75, "Tl–Se": 3.22}, "neighbours": {"Tl1": "6 Se (2 at 3.24 and 4 at 3.25 Å) [TlSe₆ octahedron, angles 75 to 105°]", "Tl2": "6 Se (2 at 3.22, 2 at 3.25 and 2 at 3.26 Å) [TlSe₆ octahedron, angles 76 to 104°]", "Mg": "6 Se (2 at 2.75, 2 at 2.78 and 2 at 2.79 Å) [MgSe₆ octahedron, angles 86 to 93°]", "Np": "6 Se (4 at 2.75 and 2 at 2.80 Å) [NpSe₆ octahedron]", "Se1": "2 Mg at 2.75 Å, 1 Np at 2.80 Å and 3 Tl (2 at 3.22 and 1 at 3.24 Å)", "Se2": "1 Np at 2.75 Å, 2 Mg at 2.78 and 2.79 Å and 3 Tl (2 at 3.25 and 1 at 3.26 Å)"}, "shortest_distances_of_other_pairs_Å": {"Mg–Mg": 3.92, "Tl–Tl": 3.98, "Mg–Np": 3.99}, "lowest_mixture_of_other_formulas": [{"formula": "Tl4NpSe4", "space_group": "C2/m", "share_of_atoms": 0.562, "formation_energy_eV_per_atom": -0.881, "structure_is_from": "Alexandria"}, {"formula": "MgSe", "space_group": "Fm-3m", "share_of_atoms": 0.271, "formation_energy_eV_per_atom": -1.473, "structure_is_from": "the Materials Project"}, {"formula": "MgSe2", "space_group": "Pa-3", "share_of_atoms": 0.094, "formation_energy_eV_per_atom": -1.004, "structure_is_from": "the Materials Project"}, {"formula": "Np2Se5", "space_group": "P4_2/nmc", "share_of_atoms": 0.073, "formation_energy_eV_per_atom": -1.431, "structure_is_from": "the Materials Project"}], "energy_above_that_mixture_meV_per_atom": 53}, "notes_on_the_results": {"notes": ["Through its 6 Se, each Tl shares edges with 6 Tl, 4 Mg and 2 Np, and corners with 4 Mg and 2 Np. Through its 6 Se, Mg shares edges with 6 Tl, 3 Mg and 3 Np, and corners with 6 Tl. Through its 6 Se, Np shares edges with 6 Tl and 6 Mg, and corners with 6 Tl.", "The formation energy is relative to hcp Tl, hcp Mg, α-Np and trigonal Se.", "Its gap is called direct or indirect in the zone of the magnetic cell, which is twice as large as the crystal's primitive cell and folds its bands. r²SCAN puts the filled 5f levels of neptunium too high and the empty ones too low, so the real gap may be much wider than r²SCAN's. The calculation leaves out spin–orbit coupling, which may narrow or close its gap. In our tests on 202 insulators with thallium, it took 0.15 eV off the gap in the median, and up to 1.0.", "Its bands and formation energy have no values with spin–orbit coupling, since the further runs for that didn't find the crystal's gap again, even without the coupling. In r²SCAN+rVV10 their gaps are 0.41 eV with it and 0.08 eV without it, on their own k-mesh."]}, "run_times": {"relaxation_and_ground_state": ["The learned potential PET-OMat, first guess at the structure, which DFT may not use (12 atoms): 8 s on 4 vCPUs (Intel Xeon).", "r²SCAN+rVV10 single point (12 atoms, 30 k-points, spin-polarised): 3.6 min on 4 vCPUs (Intel Xeon).", "r²SCAN+rVV10 single point, 10 runs (light settings): from 10 s (12 atoms, 100 k-points) to 86 s (24 atoms, 64 k-points, spin-polarised) on 16 vCPUs, summing to 9.4 min.", "r²SCAN+rVV10 relaxation, 4 runs (spin-polarised): from 4.4 min (12 atoms, 294 k-points, 2 steps) to 11 min (24 atoms, 147 k-points, 6 steps) on 16 vCPUs (Intel Xeon), summing to 28 min.", "r²SCAN+rVV10 single point with band energies, 3 runs (24 atoms, 147 k-points, bands at 80 k-points, spin-polarised): 8.7 to 12 min each on 32 vCPUs (Intel Xeon), summing to 32 min.", "r²SCAN+rVV10 single point with band energies, 5 runs (24 atoms, spin-polarised): from 3.6 min (147 k-points, bands at 17 k-points) to 5.7 min (147 k-points, bands at 80 k-points) on 16 vCPUs (Intel Xeon), summing to 22 min.", "r²SCAN+rVV10+SOC single point with band energies (24 atoms, 24 k-points, bands at 12 k-points): 32 min on 16 vCPUs (Intel Xeon).", "Together these used 42 vCPU-hours."]}}